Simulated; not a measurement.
{"formula": "Y3Al", "space_group": "Pm-3m", "property": "orbital make-up of the electronic states", "method": {"name": "r²SCAN, with Löwdin's projections of the states", "program": "our DFT code", "known_error": "In our tests on 61 crystals, our DFT code and VASP agreed within 0.05 eV on a centre and 1 point on a share nine times in ten, but another choice of orbitals often changes a share by 10 to 60% of itself, and typically moves a centre by 0.1 eV, or by 0.3 for an early metal's d and 0.7 for a metal's p."}, "notes": ["Our DFT code projects the states on free atoms' orbitals, made orthogonal by Löwdin's method, and our own script averages over energy, so counts and shares are approximate.", "A shell's centre is the mean energy of the middle 80% of its filled states, over all its element's atoms, and its marks are the means around their 10% and 90% points. Its count includes its share of the bonds, so a formally empty shell has one too.", "Energies are from the Fermi level, and states are counted down to −17 eV. A shell may have gaps between its marks, so its centre is a mean and needn't be a level. Weight in a distant band can pull a mark far out, and the centre too.", "Densities of states are of both spins, and are converged to about 5%, except beside narrow peaks and in dips. Those at the Fermi level are averaged over about 0.1 eV, so beside a steep edge they take in its tail.", "The rest of the states lies in shells that aren't named, such as most elements' outer s, or in no orbital, as between the atoms. Most metals' empty p shells aren't projected on, so their neighbours' counts and shares take in part of that weight.", "The d shell of Y is wide enough to take in part of the neighbours' states, so its weight in the filled states and at the Fermi level can be too high.", "The remaining notes are on the crystal's structure and ground state.", "A real form can lie above another if it is made at high pressure or temperature. DFT can also misrank two forms, as r²SCAN puts rutile above anatase, and hcp Co above bcc."], "caution": "The crystal's structure or ground state is in some doubt; see the notes after the results.", "structure": {"cell": {"a": 4.794}, "sites": [["Y", "3c", 0, 0.5, 0.5], ["Al", "1a", 0, 0, 0]], "relaxed_in": "r²SCAN", "starting_structure": "a calculated one from the Materials Project"}, "values": {"filled_shells": {"Y 4d": {"electrons_per_atom": 2.1, "centre_eV": -1.23, "lower_mark_eV": -3.3, "upper_mark_eV": -0.2}, "Al 3p": {"electrons_per_atom": 2.5, "centre_eV": -1.59, "lower_mark_eV": -3.0, "upper_mark_eV": -0.7}}, "states_at_the_fermi_level_per_eV_per_atom": 0.79, "mean_states_per_eV_per_atom_in_ranges_from_the_fermi_level": {"−1.5 to 0 eV": 1.01, "−0.3 to 0 eV": 0.82, "0 to 0.3 eV": 0.88, "0 to 1.5 eV": 1.08}, "shares_at_the_fermi_level_percent": {"Y 4d": 86, "Al 3p": 5, "the rest": 9}, "states_at_the_fermi_level_per_eV_per_atom_of_its_element": {"Y 4d": 0.9, "Al 3p": 0.16}}, "ground_state": {"method": "r²SCAN", "program": "our DFT code", "energy_above_hull_meV_per_atom": 64, "magnetic_order": "ferromagnetic"}, "notes_on_the_results": {"notes": ["Within 1.5 eV of the Fermi level the density of states, per eV and atom and averaged over about 0.1 eV, is highest (1.90) at −1.10 eV. It stays above half of that from −1.33 to −0.78 eV. Within 1.5 eV of the Fermi level it is lowest (0.48) at −1.45 eV.", "The remaining notes are on the crystal's structure and ground state.", "Another structure of this formula, one from Alexandria in space group Immm, lies 30 meV per atom below the crystal.", "DFT often gives a metal weak moments that the real one lacks, so this one's may not be real."]}, "run_times": {"this_property": ["Our DFT code, r²SCAN single point with density of states (4 atoms, 8×8×8 k-mesh, 14×14×14 k-mesh for the density of states, spin-polarised): 26 s on 4 vCPUs (AMD EPYC)."]}}